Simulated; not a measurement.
{"formula": "BaYAuS3", "space_group": "Cmcm", "property": "Bader charges", "method": {"name": "r²SCAN, with Bader's analysis of the density", "program": "our DFT code", "known_error": "In our tests on over 100 crystals, our DFT code's and VASP's mean charges of an element differed by 0.01 e in the median, and by about 0.3 e at most, in perchlorates, where our DFT code's match a calculation with all the electrons."}, "notes": ["Sites are numbered by element in the order of the structure's list, and are given only where an element's atoms differ by 0.05 e or more.", "A Bader charge is not an oxidation state: in a salt it's usually smaller, and in an alloy it also counts how the atoms share the space.", "Our own script averages the atoms' charges, and gives any maximum of the density on a bond between two like atoms of a non-metal or metalloid to those atoms.", "The values leave out spin–orbit coupling.", "The remaining notes are on the crystal's structure and ground state.", "The gap in r²SCAN is typically 20 to 30% too narrow, by our tests."], "values": {"mean_charges_e": {"Ba": 1.5, "Y": 2.03, "Au": -0.09, "S": -1.15}, "charges_of_unlike_sites_e": {"S1": -1.11, "S2": -1.16}, "mean_basin_volumes_Å3": {"Ba": 26.0, "Y": 14.4, "Au": 22.1, "S": 27.7}}, "structure": {"cell": {"a": 4.102, "b": 13.726, "c": 10.343}, "sites": [["Ba", "4c", 0, 0.2541, 0.25], ["Y", "4a", 0, 0, 0], ["Au", "4c", 0, 0.5402, 0.25], ["S", "4c", 0, 0.9249, 0.25], ["S", "8f", 0, 0.3651, 0.5483]], "relaxed_in": "r²SCAN", "starting_structure": "a calculated one from the Open Quantum Materials Database"}, "ground_state": {"method": "r²SCAN", "program": "our DFT code", "energy_above_hull_meV_per_atom": 72, "magnetic_order": "none"}, "run_times": {"this_property": ["Our DFT code, r²SCAN single point with Bader charges (12 atoms, 144 k-points): 22 s on 4 vCPUs (AMD EPYC)."]}}